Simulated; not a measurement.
{"material": "amorphous Tm₁O₁.₂₉N₀.₁₄ on Ge", "family": "amorphous insulators on silicon, germanium and other cubic channels", "design": {"channel": "Ge", "host": "Tm", "guest": null, "share": 0.5, "nitrogen": 0.1}, "what": "one periodic stack of amorphous Tm₁O₁.₂₉N₀.₁₄ and Ge(001), with two interfaces", "formula": "Tm51Ge88N9O79", "method": "A stack is periodic, with two abrupt interfaces on Ge(001), and has no native oxide, interlayer, hydrogen or fixed charge. The insulator has just enough extra anions to take the electrons of the faces' cut bonds. The insulator was melted and quenched between the faces by the learned potential PET-MAD, with every mass set to 25 u, under restraints that keep the channel whole, its back bonds free of anions, the anions apart and the film unpolarised. Then r²SCAN relaxed it for up to about eight steps at one k-point, with the channel's inner planes held, and lined up the two sides by the potentials at their atoms. The insulator's edges are medians over 6 cells of the glass alone, which PET-MAD quenched and r²SCAN relaxed. They are from PBE0 with 1/ε∞ of exact exchange, in one snapshot of PET-MAD's zero-point and 300 K vibrations. The channel's edges are HSE06's at r²SCAN's lattice, with the valence edge raised as spin–orbit coupling raises r²SCAN's. The code is our DFT code, but for the channel's lattice and spin–orbit shift and the glass's ε∞, which are VASP's.", "check_against_measurements": {"summary": "This method failed its check, against internal photoemission from one group on 12 channels and photoemission from seven groups on silicon. Between channels, a change in the insulator's conduction edge over the channel's valence edge was 0.68 eV off (root mean square), where 0.5 was allowed and predicting no change gives 0.70. A change of insulator was 0.69 eV off for electrons, against 0.64, and 0.87 for holes, against 0.92. Without silica, both were about twice as far off as predicting no change. Against internal photoemission, the conduction edges of insulators other than silica lay 0.5 eV too low on silicon, on average, and 0.5 eV too high on germanium. Barriers for holes were 0.7 eV too high on average, and Al₂O₃'s and HfO₂'s on silicon 0.9 to 2.3 eV too high. Nine of the alloy channels weren't compared, SiGe among them. The channel's gap, which the barrier for electrons subtracts, is unchecked, as are the density, the permittivity and the bonds.", "properties": {}}, "known_limit": "Where our DFT code holds a lanthanide's 4f shell in the core, it uses pslibrary's PAW files with an added f projector. That projector was set by agreement with VASP, so a repeat in VASP isn't wholly independent.", "caveats": ["The potential feels no long-range field, and it sets where the ions near the interface end up, and so the interface's dipole. Melting eight pairs again in r²SCAN moved their mean barriers by up to 0.7 eV, and the standard errors leave that out.", "A stack has a gap if r²SCAN gives it over 0.3 eV at its one k-point. The others are averaged in, and the mean is unsound if they are the majority.", "The learned potential treated Tm as Lu. DFT has Tm with its 4f shell in the core, so the edges leave out any 4f levels.", "By our own rule, a cell is partly crystallised if its cations' strongest Bragg peak is over half a perfect crystal's. Glassy ones have 0.15 to 0.4 of it, and some lie between.", "The hybrid's gaps of these glasses can miss those of real films by about 2 eV either way. Silica's is 9.9 eV against a measured 8.9 (Afanas'ev and Stesmans, 2000)."], "this_stack": {"electron_barrier_ev": 2.062, "hole_barrier_ev": 1.698, "r2scan_gap_at_one_k_point_ev": 0.371}, "mean_of_all_stacks": {"electron_barrier_ev": 2.286, "hole_barrier_ev": 1.475, "percent_with_a_gap": 50.0}, "partly_crystallised": false, "strongest_bragg_peak_of_the_cations": 0.398, "mean_atom_of_the_channel_faces": {"bonds_to_insulator_anions": 1.812, "bonds_to_insulator_cations": 0.0, "bonds_along_the_face": 0.125, "share_with_under_four_bonds": 0.062}, "largest_force_left_ev_angstrom": 2.023, "quench_ps": 13.8, "structure_from_learned_potential": {"lattice_angstrom": [[11.361, 0.0, 0.0], [0.0, 11.361, 0.0], [0.0, 0.0, 31.284]], "sites_fractional": [["Ge", 0.0025, 0.0095, 0.4525], ["Ge", 0.2248, 0.2257, 0.4568], ["Ge", 0.0291, 0.5206, 0.4608], ["Ge", 0.2196, 0.7601, 0.4607], ["Ge", 0.5281, 0.0484, 0.4576], ["Ge", 0.6925, 0.2127, 0.462], ["Ge", 0.5102, 0.5223, 0.4396], ["Ge", 0.7352, 0.7169, 0.4513], ["Ge", 0.1259, 0.378, 0.4113], ["Ge", 0.3752, 0.1277, 0.4101], ["Ge", 0.1151, 0.8756, 0.4067], ["Ge", 0.3636, 0.649, 0.408], ["Ge", 0.6286, 0.3688, 0.4083], ["Ge", 0.8598, 0.1346, 0.4143], ["Ge", 0.628, 0.8826, 0.4143], ["Ge", 0.8858, 0.6174, 0.4091], ["Ge", 0.996, 0.2527, 0.3664], ["Ge", 0.2507, 0.9987, 0.3645], ["Ge", 0.9971, 0.7475, 0.3623], ["Ge", 0.2514, 0.5033, 0.3648], ["Ge", 0.4984, 0.2507, 0.3631], ["Ge", 0.7505, 0.002, 0.3655], ["Ge", 0.5018, 0.7615, 0.3647], ["Ge", 0.7559, 0.496, 0.364], ["Ge", 0.125, 0.125, 0.3178], ["Ge", 0.375, 0.375, 0.3178], ["Ge", 0.125, 0.625, 0.3178], ["Ge", 0.375, 0.875, 0.3178], ["Ge", 0.625, 0.125, 0.3178], ["Ge", 0.875, 0.375, 0.3178], ["Ge", 0.625, 0.625, 0.3178], ["Ge", 0.875, 0.875, 0.3178], ["Ge", 0.0, 0.0, 0.2724], ["Ge", 0.25, 0.25, 0.2724], ["Ge", 0.0, 0.5, 0.2724], ["Ge", 0.25, 0.75, 0.2724], ["Ge", 0.5, 0.0, 0.2724], ["Ge", 0.75, 0.25, 0.2724], ["Ge", 0.5, 0.5, 0.2724], ["Ge", 0.75, 0.75, 0.2724], ["Ge", 0.125, 0.375, 0.227], ["Ge", 0.375, 0.125, 0.227], ["Ge", 0.125, 0.875, 0.227], ["Ge", 0.375, 0.625, 0.227], ["Ge", 0.625, 0.375, 0.227], ["Ge", 0.875, 0.125, 0.227], ["Ge", 0.625, 0.875, 0.227], ["Ge", 0.875, 0.625, 0.227], ["Ge", 0.0, 0.25, 0.1816], ["Ge", 0.25, 0.0, 0.1816], ["Ge", 0.0, 0.75, 0.1816], ["Ge", 0.25, 0.5, 0.1816], ["Ge", 0.5, 0.25, 0.1816], ["Ge", 0.75, 0.0, 0.1816], ["Ge", 0.5, 0.75, 0.1816], ["Ge", 0.75, 0.5, 0.1816], ["Ge", 0.125, 0.125, 0.1362], ["Ge", 0.375, 0.375, 0.1362], ["Ge", 0.125, 0.625, 0.1362], ["Ge", 0.375, 0.875, 0.1362], ["Ge", 0.625, 0.125, 0.1362], ["Ge", 0.875, 0.375, 0.1362], ["Ge", 0.625, 0.625, 0.1362], ["Ge", 0.875, 0.875, 0.1362], ["Ge", 0.0014, 0.0028, 0.0883], ["Ge", 0.247, 0.2496, 0.0899], ["Ge", 0.999, 0.5083, 0.0902], ["Ge", 0.251, 0.7517, 0.0886], ["Ge", 0.4983, 0.002, 0.0879], ["Ge", 0.7469, 0.2474, 0.0897], ["Ge", 0.503, 0.4964, 0.0918], ["Ge", 0.7587, 0.7458, 0.091], ["Ge", 0.1189, 0.3789, 0.0464], ["Ge", 0.357, 0.118, 0.0415], ["Ge", 0.1416, 0.892, 0.0423], ["Ge", 0.3884, 0.6255, 0.0466], ["Ge", 0.6178, 0.3692, 0.0443], ["Ge", 0.8748, 0.1324, 0.0427], ["Ge", 0.6378, 0.8716, 0.0465], ["Ge", 0.8955, 0.645, 0.0411], ["Ge", 0.9666, 0.2938, 0.9985], ["Ge", 0.2277, 0.0233, 0.9825], ["Ge", 0.0104, 0.8022, 0.988], ["Ge", 0.2702, 0.4865, 0.0048], ["Ge", 0.4632, 0.2648, 0.9962], ["Ge", 0.7796, 0.974, 0.9993], ["Ge", 0.5487, 0.7165, 0.0014], ["Ge", 0.7596, 0.5015, 0.0103], ["O", 0.777, 0.5557, 0.7931], ["N", 0.2298, 0.8383, 0.5112], ["O", 0.7984, 0.7294, 0.5029], ["O", 0.2908, 0.8283, 0.7049], ["Tm", 0.0129, 0.4406, 0.8377], ["O", 0.2555, 0.0595, 0.5876], ["Tm", 0.3153, 0.4328, 0.6356], ["O", 0.2623, 0.9929, 0.7782], ["O", 0.6715, 0.4466, 0.6288], ["O", 0.4984, 0.0328, 0.876], ["O", 0.4426, 0.2947, 0.6637], ["O", 0.0657, 0.7368, 0.7166], ["Tm", 0.9479, 0.1622, 0.7227], ["Tm", 0.5671, 0.1461, 0.6585], ["O", 0.0316, 0.0053, 0.8801], ["Tm", 0.0986, 0.3509, 0.5473], ["O", 0.056, 0.234, 0.9596], ["Tm", 0.4032, 0.6911, 0.826], ["O", 0.5111, 0.7698, 0.9488], ["N", 0.9819, 0.4529, 0.5082], ["O", 0.2569, 0.8172, 0.8711], ["N", 0.8513, 0.3972, 0.9796], ["O", 0.7773, 0.0312, 0.8411], ["O", 0.9632, 0.9492, 0.5032], ["Tm", 0.5731, 0.6023, 0.9086], ["O", 0.8803, 0.7895, 0.6376], ["O", 0.7554, 0.661, 0.5805], ["Tm", 0.1118, 0.411, 0.7069], ["N", 0.7464, 0.8211, 0.7847], ["O", 0.9285, 0.3542, 0.5843], ["Tm", 0.8329, 0.425, 0.7493], ["Tm", 0.6157, 0.9657, 0.5894], ["O", 0.8913, 0.9736, 0.7127], ["O", 0.4107, 0.3373, 0.5785], ["Tm", 0.6052, 0.3311, 0.5791], ["Tm", 0.6226, 0.9343, 0.8207], ["N", 0.3823, 0.6115, 0.8917], ["O", 0.535, 0.1362, 0.5893], ["O", 0.6964, 0.0119, 0.9519], ["O", 0.4462, 0.8737, 0.8136], ["O", 0.0109, 0.6838, 0.5685], ["O", 0.0224, 0.2474, 0.829], ["O", 0.1339, 0.2366, 0.7362], ["O", 0.5915, 0.0185, 0.7599], ["O", 0.5995, 0.3998, 0.8996], ["Tm", 0.8546, 0.1745, 0.5617], ["Tm", 0.0492, 0.6908, 0.6478], ["O", 0.4408, 0.8993, 0.6012], ["O", 0.7302, 0.5264, 0.7071], ["Tm", 0.3908, 0.4737, 0.532], ["N", 0.8954, 0.8993, 0.9698], ["O", 0.3896, 0.3674, 0.8518], ["O", 0.8733, 0.8357, 0.8688], ["O", 0.0659, 0.8308, 0.8007], ["Tm", 0.3077, 0.2065, 0.7031], ["Tm", 0.0813, 0.1951, 0.8942], ["Tm", 0.2951, 0.4503, 0.9052], ["O", 0.9165, 0.5438, 0.6376], ["O", 0.2562, 0.2689, 0.5108], ["O", 0.6423, 0.5955, 0.9815], ["O", 0.0186, 0.0527, 0.7742], ["Tm", 0.8333, 0.2086, 0.8323], ["Tm", 0.8749, 0.9756, 0.6415], ["O", 0.4045, 0.6623, 0.5417], ["O", 0.832, 0.3935, 0.847], ["Tm", 0.6177, 0.6572, 0.5346], ["Tm", 0.8784, 0.8211, 0.5569], ["Tm", 0.1201, 0.9149, 0.7344], ["Tm", 0.8355, 0.3501, 0.6442], ["Tm", 0.0868, 0.655, 0.7783], ["O", 0.7222, 0.2381, 0.5172], ["O", 0.8639, 0.2, 0.9014], ["O", 0.449, 0.0348, 0.5078], ["Tm", 0.8568, 0.0025, 0.9058], ["O", 0.0489, 0.1706, 0.5579], ["O", 0.18, 0.5548, 0.6683], ["O", 0.7356, 0.221, 0.6098], ["O", 0.1426, 0.6275, 0.4801], ["O", 0.3376, 0.9281, 0.9565], ["Tm", 0.7166, 0.9132, 0.7203], ["O", 0.0263, 0.958, 0.5969], ["O", 0.4632, 0.7173, 0.7526], ["O", 0.4927, 0.1846, 0.948], ["N", 0.6101, 0.6252, 0.4652], ["O", 0.1294, 0.3925, 0.8858], ["O", 0.5778, 0.4757, 0.5401], ["Tm", 0.2947, 0.9192, 0.6427], ["Tm", 0.1621, 0.1553, 0.7962], ["Tm", 0.1947, 0.677, 0.5561], ["O", 0.0969, 0.7716, 0.9415], ["O", 0.633, 0.2458, 0.8307], ["O", 0.021, 0.477, 0.7677], ["Tm", 0.3266, 0.6361, 0.7112], ["O", 0.1631, 0.0329, 0.6798], ["O", 0.6684, 0.7524, 0.6969], ["Tm", 0.3229, 0.9774, 0.8477], ["O", 0.2993, 0.4153, 0.7207], ["O", 0.4195, 0.0484, 0.6885], ["O", 0.1255, 0.102, 0.4724], ["O", 0.2212, 0.4876, 0.5707], ["Tm", 0.8955, 0.5383, 0.5663], ["O", 0.9347, 0.1568, 0.6516], ["O", 0.3647, 0.3795, 0.9736], ["O", 0.4384, 0.5542, 0.666], ["O", 0.8094, 0.2366, 0.7651], ["O", 0.2687, 0.5972, 0.7842], ["O", 0.409, 0.4338, 0.4682], ["N", 0.5575, 0.4269, 0.7661], ["Tm", 0.7544, 0.6422, 0.65], ["Tm", 0.9025, 0.9247, 0.8044], ["Tm", 0.3734, 0.4034, 0.7828], ["O", 0.7995, 0.9908, 0.5751], ["Tm", 0.6453, 0.659, 0.7566], ["O", 0.9359, 0.3478, 0.7007], ["Tm", 0.4151, 0.9185, 0.745], ["O", 0.2441, 0.1421, 0.8602], ["O", 0.7655, 0.5706, 0.9009], ["O", 0.394, 0.221, 0.7666], ["Tm", 0.0627, 0.8105, 0.8735], ["Tm", 0.8027, 0.6728, 0.846], ["O", 0.6805, 0.9895, 0.6555], ["N", 0.592, 0.6453, 0.8398], ["Tm", 0.3784, 0.1615, 0.555], ["O", 0.2056, 0.7693, 0.6147], ["Tm", 0.5004, 0.2396, 0.8784], ["Tm", 0.4138, 0.852, 0.5381], ["Tm", 0.6435, 0.4526, 0.8285], ["Tm", 0.5121, 0.9913, 0.9408], ["Tm", 0.5667, 0.4305, 0.69], ["Tm", 0.1207, 0.9955, 0.5406], ["O", 0.23, 0.5687, 0.9601], ["O", 0.5983, 0.8442, 0.5386], ["O", 0.6603, 0.26, 0.6997], ["O", 0.1879, 0.2941, 0.6499], ["Tm", 0.5944, 0.2213, 0.7633], ["Tm", 0.2987, 0.7393, 0.9331], ["Tm", 0.1049, 0.1362, 0.626], ["Tm", 0.7845, 0.384, 0.9138], ["O", 0.0034, 0.6315, 0.8428]]}, "structure_after_r2scan": {"lattice_angstrom": [[11.361, 0.0, 0.0], [0.0, 11.361, 0.0], [0.0, 0.0, 31.284]], "sites_fractional": [["Ge", 0.9994, 0.0099, 0.4513], ["Ge", 0.2212, 0.2243, 0.4563], ["Ge", 0.0241, 0.5168, 0.4604], ["Ge", 0.2115, 0.757, 0.46], ["Ge", 0.5258, 0.0466, 0.4575], ["Ge", 0.6885, 0.2092, 0.462], ["Ge", 0.5077, 0.5194, 0.4379], ["Ge", 0.7325, 0.7148, 0.4507], ["Ge", 0.1232, 0.3775, 0.411], ["Ge", 0.3736, 0.1274, 0.41], ["Ge", 0.1132, 0.8757, 0.4054], ["Ge", 0.3582, 0.6505, 0.4071], ["Ge", 0.6299, 0.3653, 0.4072], ["Ge", 0.8574, 0.1353, 0.4133], ["Ge", 0.6241, 0.8815, 0.4141], ["Ge", 0.8854, 0.6168, 0.4087], ["Ge", 0.9954, 0.2522, 0.3661], ["Ge", 0.2507, 0.9991, 0.3643], ["Ge", 0.996, 0.7463, 0.3615], ["Ge", 0.2502, 0.5018, 0.3646], ["Ge", 0.497, 0.2494, 0.3627], ["Ge", 0.7491, 0.0004, 0.3652], ["Ge", 0.5007, 0.7592, 0.3649], ["Ge", 0.7551, 0.4959, 0.3642], ["Ge", 0.125, 0.125, 0.3178], ["Ge", 0.375, 0.375, 0.3178], ["Ge", 0.125, 0.625, 0.3178], ["Ge", 0.375, 0.875, 0.3178], ["Ge", 0.625, 0.125, 0.3178], ["Ge", 0.875, 0.375, 0.3178], ["Ge", 0.625, 0.625, 0.3178], ["Ge", 0.875, 0.875, 0.3178], ["Ge", 0.0, 0.0, 0.2724], ["Ge", 0.25, 0.25, 0.2724], ["Ge", 0.0, 0.5, 0.2724], ["Ge", 0.25, 0.75, 0.2724], ["Ge", 0.5, 0.0, 0.2724], ["Ge", 0.75, 0.25, 0.2724], ["Ge", 0.5, 0.5, 0.2724], ["Ge", 0.75, 0.75, 0.2724], ["Ge", 0.125, 0.375, 0.227], ["Ge", 0.375, 0.125, 0.227], ["Ge", 0.125, 0.875, 0.227], ["Ge", 0.375, 0.625, 0.227], ["Ge", 0.625, 0.375, 0.227], ["Ge", 0.875, 0.125, 0.227], ["Ge", 0.625, 0.875, 0.227], ["Ge", 0.875, 0.625, 0.227], ["Ge", 0.0, 0.25, 0.1816], ["Ge", 0.25, 0.0, 0.1816], ["Ge", 0.0, 0.75, 0.1816], ["Ge", 0.25, 0.5, 0.1816], ["Ge", 0.5, 0.25, 0.1816], ["Ge", 0.75, 0.0, 0.1816], ["Ge", 0.5, 0.75, 0.1816], ["Ge", 0.75, 0.5, 0.1816], ["Ge", 0.125, 0.125, 0.1362], ["Ge", 0.375, 0.375, 0.1362], ["Ge", 0.125, 0.625, 0.1362], ["Ge", 0.375, 0.875, 0.1362], ["Ge", 0.625, 0.125, 0.1362], ["Ge", 0.875, 0.375, 0.1362], ["Ge", 0.625, 0.625, 0.1362], ["Ge", 0.875, 0.875, 0.1362], ["Ge", 0.0028, 0.0004, 0.0887], ["Ge", 0.2483, 0.2484, 0.0901], ["Ge", 0.0026, 0.5056, 0.0907], ["Ge", 0.2516, 0.7498, 0.0893], ["Ge", 0.4991, 0.0011, 0.0888], ["Ge", 0.7496, 0.2433, 0.0901], ["Ge", 0.5049, 0.4927, 0.0924], ["Ge", 0.7608, 0.7438, 0.0917], ["Ge", 0.1226, 0.3779, 0.0456], ["Ge", 0.3561, 0.1119, 0.0425], ["Ge", 0.1429, 0.8886, 0.0427], ["Ge", 0.3867, 0.6205, 0.0475], ["Ge", 0.6207, 0.3648, 0.0448], ["Ge", 0.878, 0.1289, 0.0422], ["Ge", 0.6402, 0.8732, 0.0477], ["Ge", 0.8988, 0.642, 0.0419], ["Ge", 0.9709, 0.2914, 0.9992], ["Ge", 0.2277, 0.0186, 0.9833], ["Ge", 0.0142, 0.7939, 0.9892], ["Ge", 0.2767, 0.4812, 0.0029], ["Ge", 0.4663, 0.2558, 0.9977], ["Ge", 0.7854, 0.967, 0.9997], ["Ge", 0.5489, 0.7139, 0.0066], ["Ge", 0.7672, 0.4943, 0.014], ["O", 0.7444, 0.5489, 0.7982], ["N", 0.2184, 0.8336, 0.5102], ["O", 0.7946, 0.721, 0.5025], ["O", 0.2851, 0.8231, 0.7055], ["Tm", 0.0122, 0.4289, 0.8382], ["O", 0.2494, 0.0487, 0.5872], ["Tm", 0.3078, 0.426, 0.635], ["O", 0.2558, 0.9823, 0.7797], ["O", 0.6647, 0.4431, 0.6283], ["O", 0.4963, 0.0164, 0.8796], ["O", 0.4375, 0.2873, 0.6619], ["O", 0.0611, 0.7292, 0.7163], ["Tm", 0.9407, 0.1545, 0.7236], ["Tm", 0.5644, 0.1398, 0.6576], ["O", 0.0419, 0.9932, 0.884], ["Tm", 0.0909, 0.347, 0.548], ["O", 0.0599, 0.2386, 0.9588], ["Tm", 0.3788, 0.6915, 0.8229], ["O", 0.5081, 0.7592, 0.9528], ["N", 0.9769, 0.4504, 0.5079], ["O", 0.2554, 0.7974, 0.8697], ["N", 0.8563, 0.3949, 0.9801], ["O", 0.7794, 0.0197, 0.841], ["O", 0.9561, 0.948, 0.5011], ["Tm", 0.5788, 0.5781, 0.9195], ["O", 0.8744, 0.7803, 0.6404], ["O", 0.7473, 0.6622, 0.5803], ["Tm", 0.1018, 0.4019, 0.7069], ["N", 0.7319, 0.8079, 0.7861], ["O", 0.9184, 0.347, 0.5835], ["Tm", 0.8169, 0.4165, 0.7526], ["Tm", 0.6085, 0.9571, 0.5878], ["O", 0.8828, 0.9641, 0.7153], ["O", 0.4042, 0.3325, 0.5773], ["Tm", 0.598, 0.3267, 0.5786], ["Tm", 0.6174, 0.9305, 0.8218], ["N", 0.4122, 0.6014, 0.8853], ["O", 0.5273, 0.1283, 0.5882], ["O", 0.7004, 0.0011, 0.952], ["O", 0.4401, 0.871, 0.8144], ["O", 0.0033, 0.6753, 0.5695], ["O", 0.0232, 0.2369, 0.8307], ["O", 0.127, 0.2282, 0.7358], ["O", 0.5857, 0.0115, 0.7604], ["O", 0.5976, 0.3782, 0.9064], ["Tm", 0.8487, 0.1663, 0.5627], ["Tm", 0.0416, 0.6807, 0.6467], ["O", 0.4365, 0.886, 0.6005], ["O", 0.7241, 0.5205, 0.7079], ["Tm", 0.3816, 0.4653, 0.5292], ["N", 0.8993, 0.8898, 0.9702], ["O", 0.4085, 0.3586, 0.8501], ["O", 0.8733, 0.8266, 0.8689], ["O", 0.061, 0.8206, 0.8016], ["Tm", 0.302, 0.1986, 0.7017], ["Tm", 0.0852, 0.1849, 0.8952], ["Tm", 0.3085, 0.436, 0.9024], ["O", 0.9078, 0.5352, 0.6371], ["O", 0.252, 0.2711, 0.51], ["O", 0.646, 0.5947, 0.988], ["O", 0.0159, 0.0457, 0.7751], ["Tm", 0.8323, 0.1982, 0.8326], ["Tm", 0.8678, 0.9661, 0.6423], ["O", 0.3979, 0.6559, 0.5381], ["O", 0.8296, 0.3845, 0.8477], ["Tm", 0.6095, 0.6518, 0.5342], ["Tm", 0.8745, 0.816, 0.5563], ["Tm", 0.1165, 0.907, 0.7341], ["Tm", 0.8278, 0.3443, 0.6452], ["Tm", 0.0726, 0.6462, 0.7773], ["O", 0.7185, 0.2333, 0.5169], ["O", 0.8687, 0.1879, 0.9021], ["O", 0.4415, 0.0324, 0.5062], ["Tm", 0.8594, 0.9914, 0.9061], ["O", 0.0448, 0.1656, 0.5577], ["O", 0.1713, 0.5456, 0.6683], ["O", 0.727, 0.2144, 0.6101], ["O", 0.1388, 0.6225, 0.4781], ["O", 0.3322, 0.9194, 0.9545], ["Tm", 0.706, 0.9045, 0.7199], ["O", 0.0152, 0.9487, 0.5946], ["O", 0.4503, 0.7078, 0.7548], ["O", 0.4928, 0.1688, 0.9506], ["N", 0.6092, 0.6195, 0.4628], ["O", 0.1424, 0.3854, 0.8834], ["O", 0.5695, 0.4685, 0.5372], ["Tm", 0.2926, 0.9106, 0.6425], ["Tm", 0.1635, 0.1477, 0.7954], ["Tm", 0.1873, 0.67, 0.5559], ["O", 0.1035, 0.7604, 0.943], ["O", 0.6291, 0.2309, 0.8325], ["O", 0.0059, 0.4686, 0.7691], ["Tm", 0.3138, 0.6293, 0.7106], ["O", 0.1594, 0.0255, 0.6795], ["O", 0.6538, 0.7446, 0.6961], ["Tm", 0.318, 0.9684, 0.8512], ["O", 0.2929, 0.4038, 0.7191], ["O", 0.4154, 0.0406, 0.688], ["O", 0.1232, 0.1009, 0.4714], ["O", 0.2156, 0.483, 0.5704], ["Tm", 0.8834, 0.5317, 0.5661], ["O", 0.9283, 0.148, 0.6519], ["O", 0.3717, 0.3718, 0.9733], ["O", 0.4288, 0.5483, 0.6667], ["O", 0.8005, 0.2256, 0.7662], ["O", 0.2516, 0.5856, 0.7829], ["O", 0.4049, 0.43, 0.4645], ["N", 0.5515, 0.4133, 0.766], ["Tm", 0.7458, 0.636, 0.6501], ["Tm", 0.8955, 0.9128, 0.801], ["Tm", 0.368, 0.3927, 0.7812], ["O", 0.7922, 0.9814, 0.5754], ["Tm", 0.6324, 0.6494, 0.7542], ["O", 0.9237, 0.3404, 0.7033], ["Tm", 0.4089, 0.9149, 0.7457], ["O", 0.2538, 0.1417, 0.8608], ["O", 0.7576, 0.5586, 0.9019], ["O", 0.3841, 0.2096, 0.7657], ["Tm", 0.0603, 0.7992, 0.8744], ["Tm", 0.8044, 0.661, 0.8482], ["O", 0.6744, 0.9801, 0.6548], ["N", 0.534, 0.6187, 0.8538], ["Tm", 0.3706, 0.1565, 0.5549], ["O", 0.1999, 0.7615, 0.6146], ["Tm", 0.4992, 0.2185, 0.8805], ["Tm", 0.4044, 0.8468, 0.5367], ["Tm", 0.6179, 0.4376, 0.8332], ["Tm", 0.5145, 0.9758, 0.9444], ["Tm", 0.5578, 0.4226, 0.6897], ["Tm", 0.1132, 0.9909, 0.5397], ["O", 0.2487, 0.5597, 0.9549], ["O", 0.5884, 0.84, 0.5343], ["O", 0.6551, 0.2542, 0.6997], ["O", 0.18, 0.2873, 0.6491], ["Tm", 0.5906, 0.2109, 0.7635], ["Tm", 0.3076, 0.7327, 0.9317], ["Tm", 0.0989, 0.1285, 0.626], ["Tm", 0.7856, 0.3667, 0.9152], ["O", 0.9927, 0.6212, 0.8439]]}, "definitions": "The barrier for holes is the channel's valence edge less the insulator's, and that for electrons is the insulator's conduction edge less the channel's. By our own rule, the glass's valence edge passes over one filled level for every 20 anions, which in oxides usually puts it 0.2 to 0.7 eV under the highest, and with nitrogen can put it further. Its conduction edge passes over up to as many empty levels that are spread over fewer than ten atoms.", "run_times": ["r²SCAN and HSE06 on the channel's crystal in our DFT code (8 atoms): 44 s on 16 vCPUs (Intel Xeon).", "melt, quench and vibrations of the glass with PET-MAD, 6 runs (102 atoms): 1,626 to 2,265 s each on 4 vCPUs (AMD EPYC).", "r²SCAN relaxation of the glass in our DFT code, 6 runs (102 atoms): 240 to 952 s each on 16 vCPUs (AMD EPYC, Intel Xeon).", "levels of the glass in our DFT code, once with HSE06 and twice with dielectric-dependent PBE0, 6 runs (102 atoms): 268 to 983 s each on 16 vCPUs (AMD EPYC, Intel Xeon).", "melt and quench of the insulator on the channel with PET-MAD, 10 runs (227 atoms): 635 to 1,503 s each on 16 vCPUs (AMD EPYC, Intel Xeon).", "r²SCAN relaxation of the stack in our DFT code, 10 runs (227 atoms): 363 to 1,202 s each on 16 vCPUs (AMD EPYC, Intel Xeon)."]}